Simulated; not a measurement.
{"formula": "Sc6NS2", "space_group": "P2_1/c", "property": "electric field gradients and quadrupole couplings", "method": {"name": "r²SCAN", "program": "dft", "known_error": "In our tests on 74 crystals, 83 quadrupole couplings of various elements lay typically 10% from the measured ones, and within 25% four times in five, though small ones can be far off."}, "notes": ["The gradients are for atoms at rest. Vzz is the tensor's principal value of largest size. A coupling is the size of eQVzz/h, for the isotope's tabulated quadrupole moment Q (Stone, IAEA, INDC(NDS)-0833, 2021). A site's number counts its element's sites in the structure's order."], "caution": "Some of these results are doubtful; see the notes after them.", "values": {"sites": {"Sc1": {"Vzz_1e21_V_per_m2": -4.32, "asymmetry": 0.72, "Vzz_axis": "towards a neighbouring N", "isotope": "45Sc", "quadrupole_coupling_size_MHz": 23.0, "highest_NQR_line_MHz": 4.66}, "Sc2": {"Vzz_1e21_V_per_m2": 3.85, "asymmetry": 0.47, "Vzz_axis": "at 76° to its shortest bond (to N)", "isotope": "45Sc", "quadrupole_coupling_size_MHz": 20.5, "highest_NQR_line_MHz": 4.28}, "Sc3": {"Vzz_1e21_V_per_m2": 2.81, "asymmetry": 0.85, "Vzz_axis": "at 88° to its shortest bond (to N)", "isotope": "45Sc", "quadrupole_coupling_size_MHz": 15.0, "highest_NQR_line_MHz": 2.96}, "N": {"Vzz_1e21_V_per_m2": 1.1, "asymmetry": 0.28, "isotope": "14N", "quadrupole_coupling_size_MHz": 0.545, "highest_NQR_line_MHz": 0.447}, "S": {"Vzz_1e21_V_per_m2": 1.68, "asymmetry": 0.6, "isotope": "33S", "quadrupole_coupling_size_MHz": 2.82, "highest_NQR_line_MHz": 1.49}}}, "structure": {"cell": {"a": 5.881, "b": 6.405, "c": 9.966, "beta": 120.28}, "sites": [["Sc", "4e", 0.0768, 0.0323, 0.2401], ["Sc", "4e", 0.2095, 0.6924, 0.0647], ["Sc", "4e", 0.3731, 0.1821, 0.0517], ["N", "2a", 0, 0, 0], ["S", "4e", 0.3408, 0.1259, 0.7774]], "relaxed_in": "r²SCAN", "starting_structure": "a calculated one from the Alexandria database"}, "ground_state": {"method": "r²SCAN", "program": "dft", "energy_above_hull_meV_per_atom": 81, "magnetic_order": "none"}, "notes_on_the_results": {"notes": ["At N and S, a coarser mesh of k-points may change the gradient by up to a quarter, or by 0.04 × 10²¹ V/m² where it is small.", "Where the asymmetry is near 1, Vzz's sign and axis say little."]}, "run_times": {"this_property": ["r²SCAN single point with electric field gradients, 2 runs (18 atoms): 14 s (280 k-points) and 27 s (616 k-points) on 16 vCPUs (AMD EPYC)."]}}